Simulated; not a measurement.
{"formula": "BaCu2BiSb", "space_group": "P4/nmm", "property": "relaxed structure and formation energy", "method": {"name": "r²SCAN+rVV10", "program": "our DFT code"}, "notes": ["The values with spin–orbit coupling rest on a further run, with no atom moved. All the others leave it out. In our tests on six compounds, our DFT code and VASP differed by 0.01 eV per atom on average in the coupling's effect on the formation energy.", "The hull is built from a list of measured and predicted phases of these elements, in the same method. Most of those were relaxed by a learned potential and then loosely by DFT, which in a few left the potential's cell as it was.", "In our tests the cohesive energies of 22 transition metals missed by 0.4 eV per atom on average, and a compound carries its elements' errors in proportion.", "Without spin–orbit coupling, which lowers free atoms of Tl, Pb, Bi and Po, the cohesive energy is too high.", "The states at the Fermi level are averaged over about 0.1 eV.", "A label such as Cu1 counts that element's sites, in the structure's order.", "The formation energy is relative to bcc Ba, fcc Cu, rhombohedral Bi and rhombohedral Sb.", "Our list of phases has no other structure of this formula, so none was compared."], "values": {"formation_energy_eV_per_atom": -0.5, "energy_above_hull_meV_per_atom": 23, "cohesive_energy_eV_per_atom": 3.67, "band_gap_eV": 0.0, "states_at_fermi_level_per_eV_per_atom": 0.31, "unenhanced_sommerfeld_coefficient_mJ_per_K2_per_mol_of_atoms": 0.74, "density_g_per_cm3": 8.18, "volume_Å3_per_atom": 24.17, "magnetic_order": "none", "formation_energy_with_spin_orbit_eV_per_atom": -0.486, "band_gap_with_spin_orbit_eV": 0.0, "states_at_fermi_level_with_spin_orbit_per_eV_per_atom": 0.35, "dimensions_of_bonding": 3, "is_polar": false, "nearest_neighbours_Å": {"Cu–Sb": 2.58, "Cu–Bi": 2.8, "Ba–Cu": 3.45}, "neighbours": {"Ba": "8 Cu (4 at 3.45 and 4 at 3.62 Å), 4 Sb at 3.54 Å and 4 Bi at 3.75 Å [1 more Sb at 3.84 Å]", "Cu1": "4 Sb at 2.71 Å, 4 Cu at 3.34 Å and 4 Ba at 3.45 Å", "Cu2": "1 Sb at 2.58 Å, 4 Bi at 2.80 Å and 4 Ba at 3.62 Å", "Bi": "4 Cu at 2.80 Å, 4 Bi at 3.34 Å and 4 Ba at 3.75 Å [distorted cuboctahedron]", "Sb": "5 Cu (1 at 2.58 and 4 at 2.71 Å) and 4 Ba at 3.54 Å [1 more Ba at 3.84 Å]"}, "lowest_mixture_of_other_formulas": [{"formula": "BaCu2Sb2", "space_group": "P4/nmm", "share_of_atoms": 0.5, "formation_energy_eV_per_atom": -0.557, "structure_is_from": "the Materials Project"}, {"formula": "BaBi2", "space_group": "P2_1/m", "share_of_atoms": 0.3, "formation_energy_eV_per_atom": -0.817, "structure_is_by_analogy": true}, {"formula": "Cu", "share_of_atoms": 0.2}], "energy_above_that_mixture_meV_per_atom": 23}, "structure": {"origin_choice": 2, "cell": {"a": 4.722, "c": 10.839}, "sites": [["Ba", "2c", 0.25, 0.25, 0.2316], ["Cu", "2a", 0.75, 0.25, 0], ["Cu", "2c", 0.25, 0.25, 0.6391], ["Bi", "2b", 0.75, 0.25, 0.5], ["Sb", "2c", 0.25, 0.25, 0.8776]], "relaxed_in": "r²SCAN+rVV10", "before_relaxation": {"source": "a calculated one from the Open Quantum Materials Database", "space_group": "P2_1/m", "cell": {"a": 4.782, "b": 4.745, "c": 11.029, "beta": 90.39}, "sites": [["Ba", "2e", 0.2448, 0.25, 0.2309], ["Cu", "2e", 0.2533, 0.25, 0.6421], ["Cu", "2e", 0.7861, 0.25, 0.9997], ["Bi", "2e", 0.7497, 0.25, 0.5003], ["Sb", "2e", 0.2752, 0.25, 0.8797]]}}, "notes_on_the_results": {"notes": ["DFT reaches this structure both by itself and after a learned potential has taken the relaxation's first steps. No distortion of lower symmetry was looked for, except any that an order of spins or orbitals brings, so the crystal may be unstable against one.", "The crystal's relaxation began in space group P2_1/m with 10 atoms in the primitive cell, and ended within 0.03 Å of the higher symmetry of space group P4/nmm.", "No lower state came from starting with parallel spins."], "on_the_method": {"known_error": "On compounds with a large volume per atom in our tests, it missed measured formation enthalpies by 0.06 eV per atom and volumes by 1.7% on average. Its competing phases and elements may have used any of our builds. Put on one zero, their energies agreed within 0.13 meV per atom in nine of ten, but about one magnetic run in fifty ended in another state."}}, "run_times": {"relaxation_and_ground_state": ["The learned potential PET-MAD, first guess at the structure, which DFT may not use (10 atoms): 10 s on 4 vCPUs (Intel Xeon).", "Our DFT code, r²SCAN+rVV10 single point, 3 runs (10 atoms): from 23 s (128 k-points, light settings) to 31 s (40 k-points, spin-polarised) on 4 vCPUs (Intel Xeon), summing to 85 s.", "Our DFT code, r²SCAN+rVV10 single point, 2 runs (10 atoms, 128 k-points, spin-polarised, light settings): 8 to 12 s each on 16 vCPUs (AMD EPYC).", "Our DFT code, r²SCAN+rVV10 relaxation, 3 runs (10 atoms): from 7 s (60 k-points, 5 steps) to 15 s (384 k-points, 3 steps) on 16 vCPUs (AMD EPYC), summing to 34 s.", "Our DFT code, r²SCAN+rVV10 single point with band energies (10 atoms, 196 k-points, bands at 232 k-points): 15 s on 16 vCPUs (AMD EPYC).", "Our DFT code, r²SCAN+rVV10 single point with density of states (10 atoms, 72 k-points, 576-point k-mesh for the density of states): 17 s on 16 vCPUs (AMD EPYC).", "Our DFT code, r²SCAN+rVV10+SOC single point with density of states (10 atoms, 72 k-points, 576-point k-mesh for the density of states): 35 s on 16 vCPUs (AMD EPYC).", "Together these used 39 vCPU-minutes."]}}